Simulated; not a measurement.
{"material": "amorphous SiO₂/largely crystalline HfO₂ with an oxide layer of 75% V and 25% Nb", "family": "dipole layers between amorphous silica and largely crystalline hafnia", "design": {"dopant": "V", "codopant": "Nb", "share": 25}, "added_cations_1e14_per_cm2": {"Nb": 1.81, "V": 5.44}, "method": "Learned potentials made this structure. NEP89 quenched the two films, and PET-MAD relaxed them, and then, with every mass set to 25 u, melted the middle of the stack at 5000 K, held it at 3200 K for 4.5 ps, cooled it to 1400 K in 9 ps and then to 100 K, and relaxed it. r²SCAN at 500 eV (PAW, Γ point, dipole correction) then relaxed it for up to 12 steps, towards 0.12 eV/Å. Atoms tagged 0 stayed where the potentials put them, and those tagged 2 moved as one body. The undoped stacks' and crystalline oxides' values were calculated beforehand in the DFT code, with the same PAW files. A threshold shift is the vacuum step of a blank, which is the same stack with a layer of HfO₂, less this stack's.", "check_against_measurements": "This method missed its check: for six elements, differences between mean shifts were 0.32 V off, where 0.25 was allowed and predicting no change gives 0.44. That supports a large change's direction, and not its size. The other quantities are unchecked. No measured shift was compared for Nb. No measured shift was compared for V.", "limits": "There is no silicon channel, gate metal or fixed charge, and the layer was put at the interface by hand. The potentials have no explicit long-range electrostatics. PET-MAD's energies favour large dipoles more than r²SCAN's do, so it probably exaggerates differences between layers. The slab's free faces can set its gap. The melt's height is fixed by an assumed volume for each oxide, which the added thickness mostly repeats.", "note": "This is one small glass. Its step scatters from glass to glass by 0.6 to 1.2 V, depending on the layer, so only the mean of many is a prediction. A state's shares are as the DFT code divides it among the atoms, and another division would give other shares.", "zero_of_the_shifts": "The blank only adds HfO₂ to HfO₂, which should shift nothing, yet its vacuum step lies 0.26 ± 0.05 V from that of the stack with no layer, for an unknown cause. So the zero of these shifts is unsure by about that much, and those from the blank were mostly more negative than the measured ones.", "threshold_shift_of_all_cells_V": {"mean": -0.271, "standard_error": 0.072, "cells": 125, "mean_from_the_stack_with_no_layer": -0.012}, "r2SCAN": {"vacuum_step_hafnia_less_silica_eV": -1.269, "slab_gap_eV": 2.0, "highest_filled_state_shares": {"O": 0.95, "Si": 0.0, "Hf": 0.05, "V": 0.0, "Nb": 0.0}, "lowest_empty_state_shares": {"O": 0.28, "Si": 0.02, "Hf": 0.0, "V": 0.68, "Nb": 0.02}, "threshold_shift_V": -0.021, "largest_force_left_eV_per_angstrom": 0.039, "dopants": {"Nb": {"effective_coordination_number": 4.47, "oxygen_bond_angstrom": 1.9, "share_of_its_oxygens_on_Si": 0.1, "share_of_its_oxygens_on_Hf": 0.4}, "V": {"effective_coordination_number": 3.81, "oxygen_bond_angstrom": 1.723, "share_of_its_oxygens_on_Si": 0.17, "share_of_its_oxygens_on_Hf": 0.54}}, "Si_O_Si_bridges": 45, "oxygens_on_one_Si": 6, "O_O_bonds": 0}, "structure_from_the_learned_potentials": {"cell_angstrom": [10.5, 10.5, 30.0], "elements": "O Si O Si O O O Si Si Si Si O O O O O O O Si O O O O O O O O Si Si O O O Si Si Si Si O O O O O Si O Si Si O O Si O O O Si Si Si O O Si O O O O O O O O O O Si Si O O Si O O O Hf Hf O O O O Hf Hf O O Hf O O O Hf Hf O Hf O O O O O O Hf Hf Hf O Hf Hf O O O O O O O O O Hf Hf Hf O O O O Hf Hf O O O Hf O O Hf O Hf Hf O Hf O O O O Hf O O O O O O O O O O O O O V V O Nb O V O Nb V O V O O V O O O O O", "tags": "0001110010001000011100110010001011000011000011100001111111001111101111101221112211222212211111211122221112111111111222212222221111212121221222221111111111111111111111111111", "positions_angstrom": [[5.39, 8.342, 5.799], [2.246, 3.444, 5.883], [2.34, 6.485, 7.867], [2.32, 8.962, 11.529], [9.081, 5.207, 10.632], [6.12, 9.425, 12.78], [1.194, 2.421, 5.165], [0.856, 8.887, 6.381], [7.838, 4.372, 10.04], [4.861, 2.137, 6.497], [2.404, 6.354, 6.238], [0.125, 1.775, 7.49], [9.58, 9.496, 10.375], [1.341, 10.381, 5.944], [5.27, 7.155, 8.114], [6.27, 3.005, 6.509], [5.158, 4.375, 8.358], [3.265, 3.681, 9.88], [1.62, 1.329, 11.206], [5.728, 6.888, 12.557], [3.773, 2.955, 5.59], [7.704, 4.504, 8.393], [8.759, 9.888, 12.837], [6.287, 2.629, 15.928], [3.962, 6.274, 5.869], [1.108, 8.76, 7.979], [2.354, 8.064, 10.164], [6.443, 4.4, 7.362], [5.823, 9.786, 6.412], [7.312, 9.922, 5.824], [7.274, 0.276, 10.085], [1.628, 7.661, 5.643], [7.254, 1.296, 16.078], [6.918, 1.689, 10.775], [0.986, 2.712, 8.47], [5.941, 8.342, 8.97], [6.418, 5.698, 6.37], [5.719, 9.681, 8.041], [2.599, 0.038, 11.23], [0.822, 8.886, 12.21], [4.353, 1.982, 8.048], [0.433, 1.247, 5.987], [5.031, 0.62, 5.939], [8.786, 10.09, 6.376], [10.066, 9.899, 11.876], [5.256, 8.44, 10.428], [3.589, 8.456, 12.43], [1.553, 7.498, 8.88], [9.752, 8.802, 6.113], [9.444, 0.815, 5.524], [1.853, 4.984, 5.548], [2.636, 4.025, 11.324], [0.113, 5.194, 10.1], [5.173, 8.348, 12.046], [0.186, 0.904, 11.837], [2.212, 2.621, 12.009], [7.275, 0.003, 13.186], [5.496, 2.34, 10.312], [0.121, 3.906, 9.117], [8.699, 10.322, 7.992], [7.547, 8.284, 9.218], [6.506, 4.887, 10.916], [10.29, 5.03, 13.346], [0.289, 6.631, 9.395], [1.475, 1.733, 9.649], [2.088, 3.343, 7.482], [1.373, 5.007, 11.12], [8.311, 9.721, 9.417], [4.58, 3.093, 9.186], [8.027, 2.801, 10.384], [6.1, 4.165, 13.577], [5.295, 6.881, 6.512], [8.926, 6.207, 15.62], [7.775, 0.556, 24.831], [7.447, 9.306, 23.017], [2.532, 4.532, 18.648], [3.42, 6.626, 16.038], [3.577, 0.646, 20.673], [10.216, 0.56, 24.78], [4.919, 9.312, 22.821], [2.359, 0.435, 14.428], [9.874, 2.988, 17.506], [1.085, 4.056, 23.306], [2.524, 4.054, 24.833], [4.966, 7.56, 24.779], [8.921, 5.806, 24.406], [8.926, 4.173, 20.648], [7.775, 4.056, 24.835], [2.198, 2.306, 23.018], [9.996, 2.327, 20.681], [7.39, 0.483, 19.486], [0.986, 9.367, 19.102], [3.606, 6.08, 21.169], [6.146, 0.535, 21.123], [2.525, 0.555, 24.832], [7.179, 0.368, 14.74], [4.524, 0.288, 16.142], [0.912, 0.574, 21.091], [7.447, 2.307, 23.019], [3.67, 5.805, 24.407], [3.671, 9.304, 24.406], [6.335, 4.057, 23.308], [6.61, 5.896, 19.369], [10.443, 5.657, 20.534], [10.142, 9.378, 20.704], [2.197, 9.306, 23.018], [3.644, 9.895, 18.42], [6.239, 7.858, 21.13], [0.298, 3.87, 15.94], [0.852, 3.884, 21.283], [8.413, 9.132, 19.603], [6.193, 3.798, 21.269], [8.884, 0.625, 20.93], [5.951, 2.312, 19.176], [4.62, 2.487, 20.595], [1.084, 0.556, 23.307], [8.921, 2.306, 24.408], [10.216, 4.061, 24.776], [10.17, 2.313, 22.822], [5.951, 9.348, 19.035], [7.776, 7.556, 24.832], [1.085, 7.556, 23.304], [8.92, 9.306, 24.407], [2.525, 7.554, 24.83], [10.169, 9.315, 22.821], [10.169, 5.814, 22.821], [4.722, 9.477, 20.662], [6.345, 5.407, 16.365], [7.666, 7.409, 17.772], [7.235, 3.948, 19.578], [2.197, 5.804, 23.018], [2.073, 0.73, 19.156], [6.335, 7.556, 23.306], [2.974, 2.602, 19.2], [6.334, 0.555, 23.306], [4.713, 8.196, 16.62], [7.448, 5.805, 23.02], [10.216, 7.561, 24.777], [3.582, 7.895, 20.641], [3.67, 2.305, 24.408], [4.92, 2.311, 22.824], [4.965, 4.06, 24.779], [4.966, 0.557, 24.778], [4.919, 5.814, 22.823], [0.575, 7.603, 21.27], [8.435, 4.533, 17.803], [2.348, 6.736, 17.784], [0.407, 8.298, 16.637], [8.752, 1.799, 16.363], [8.455, 2.277, 19.081], [8.601, 6.844, 20.688], [3.869, 4.784, 12.076], [4.15, 4.564, 20.047], [3.051, 1.18, 15.648], [7.835, 5.972, 16.936], [3.676, 2.815, 15.14], [0.123, 5.464, 14.961], [4.395, 5.628, 14.61], [7.354, 7.43, 19.805], [3.791, 4.784, 16.948], [5.054, 4.051, 15.477], [0.923, 7.838, 18.068], [0.562, 4.325, 18.65], [5.541, 5.167, 12.372], [10.26, 6.833, 18.751], [1.976, 5.794, 20.154], [5.004, 9.678, 17.413], [2.076, 1.102, 17.042], [6.779, 0.332, 17.342], [6.956, 1.373, 12.359], [0.345, 1.758, 18.873], [1.764, 6.451, 15.019]]}, "structure_after_r2SCAN": {"cell_angstrom": [10.5, 10.5, 30.0], "elements": "O Si O Si O O O Si Si Si Si O O O O O O O Si O O O O O O O O Si Si O O O Si Si Si Si O O O O O Si O Si Si O O Si O O O Si Si Si O O Si O O O O O O O O O O Si Si O O Si O O O Hf Hf O O O O Hf Hf O O Hf O O O Hf Hf O Hf O O O O O O Hf Hf Hf O Hf Hf O O O O O O O O O Hf Hf Hf O O O O Hf Hf O O O Hf O O Hf O Hf Hf O Hf O O O O Hf O O O O O O O O O O O O O V V O Nb O V O Nb V O V O O V O O O O O", "tags": "0001110010001000011100110010001011000011000011100001111111001111101111101221112211222212211111211122221112111111111222212222221111212121221222221111111111111111111111111111", "positions_angstrom": [[5.39, 8.342, 5.799], [2.246, 3.444, 5.883], [2.34, 6.485, 7.867], [2.322, 8.965, 11.523], [9.084, 5.21, 10.63], [6.121, 9.438, 12.752], [1.194, 2.421, 5.165], [0.856, 8.887, 6.381], [7.845, 4.378, 10.032], [4.861, 2.137, 6.497], [2.404, 6.354, 6.238], [0.125, 1.775, 7.49], [9.588, 9.508, 10.368], [1.341, 10.381, 5.944], [5.27, 7.155, 8.114], [6.27, 3.005, 6.509], [5.158, 4.375, 8.358], [3.261, 3.678, 9.861], [1.631, 1.33, 11.201], [5.739, 6.905, 12.528], [3.773, 2.955, 5.59], [7.704, 4.504, 8.393], [8.761, 9.903, 12.824], [6.271, 2.665, 15.862], [3.962, 6.274, 5.869], [1.108, 8.76, 7.979], [2.354, 8.056, 10.165], [6.443, 4.4, 7.362], [5.823, 9.786, 6.412], [7.312, 9.922, 5.824], [7.275, 0.286, 10.077], [1.628, 7.661, 5.643], [7.238, 1.337, 16.012], [6.92, 1.699, 10.765], [0.986, 2.712, 8.47], [5.941, 8.342, 8.97], [6.418, 5.698, 6.37], [5.719, 9.681, 8.041], [2.603, 0.034, 11.203], [0.825, 8.892, 12.203], [4.353, 1.982, 8.048], [0.433, 1.247, 5.987], [5.031, 0.62, 5.939], [8.786, 10.09, 6.376], [10.073, 9.908, 11.87], [5.239, 8.452, 10.415], [3.593, 8.469, 12.427], [1.553, 7.498, 8.88], [9.752, 8.802, 6.113], [9.444, 0.815, 5.524], [1.853, 4.984, 5.548], [2.644, 4.023, 11.306], [0.116, 5.194, 10.102], [5.172, 8.362, 12.029], [0.197, 0.909, 11.831], [2.237, 2.617, 11.998], [7.276, 0.013, 13.16], [5.498, 2.35, 10.308], [0.121, 3.906, 9.117], [8.699, 10.322, 7.992], [7.545, 8.289, 9.227], [6.502, 4.919, 10.866], [10.285, 5.126, 13.298], [0.291, 6.63, 9.393], [1.478, 1.735, 9.646], [2.088, 3.343, 7.482], [1.379, 5.0, 11.116], [8.311, 9.726, 9.418], [4.581, 3.094, 9.181], [8.029, 2.81, 10.383], [6.165, 4.211, 13.517], [5.295, 6.881, 6.512], [8.917, 6.314, 15.574], [7.72, 0.65, 24.728], [7.392, 9.4, 22.914], [2.488, 4.598, 18.58], [3.444, 6.64, 15.971], [3.544, 0.708, 20.554], [10.161, 0.655, 24.677], [4.863, 9.407, 22.718], [2.313, 0.481, 14.316], [9.837, 3.066, 17.415], [1.03, 4.15, 23.203], [2.469, 4.149, 24.73], [4.91, 7.655, 24.676], [8.866, 5.9, 24.303], [8.877, 4.271, 20.55], [7.72, 4.15, 24.732], [2.143, 2.4, 22.915], [9.968, 2.425, 20.574], [7.362, 0.57, 19.404], [0.967, 9.443, 18.999], [3.551, 6.165, 21.073], [6.097, 0.634, 21.018], [2.47, 0.649, 24.729], [7.168, 0.37, 14.711], [4.499, 0.302, 16.012], [0.876, 0.668, 20.986], [7.392, 2.402, 22.916], [3.614, 5.9, 24.304], [3.615, 9.399, 24.303], [6.28, 4.152, 23.204], [6.568, 5.991, 19.21], [10.394, 5.747, 20.43], [10.114, 9.474, 20.599], [2.142, 9.4, 22.915], [3.623, 9.969, 18.293], [6.197, 7.929, 21.021], [0.301, 3.946, 15.869], [0.814, 3.972, 21.181], [8.388, 9.227, 19.509], [6.146, 3.892, 21.161], [8.849, 0.722, 20.83], [5.906, 2.411, 19.062], [4.591, 2.56, 20.492], [1.029, 0.65, 23.204], [8.866, 2.401, 24.305], [10.161, 4.156, 24.673], [10.115, 2.407, 22.719], [5.927, 9.398, 18.95], [7.721, 7.65, 24.729], [1.03, 7.65, 23.201], [8.865, 9.4, 24.304], [2.47, 7.649, 24.727], [10.114, 9.41, 22.717], [10.113, 5.909, 22.718], [4.688, 9.545, 20.57], [6.326, 5.489, 16.264], [7.655, 7.533, 17.682], [7.193, 4.048, 19.479], [2.142, 5.899, 22.915], [2.049, 0.81, 19.049], [6.279, 7.65, 23.203], [2.925, 2.68, 19.139], [6.279, 0.65, 23.203], [4.705, 8.222, 16.563], [7.392, 5.9, 22.917], [10.161, 7.655, 24.674], [3.533, 7.976, 20.528], [3.615, 2.399, 24.305], [4.865, 2.406, 22.721], [4.91, 4.154, 24.676], [4.911, 0.652, 24.675], [4.863, 5.909, 22.719], [0.521, 7.7, 21.16], [8.414, 4.625, 17.71], [2.38, 6.752, 17.718], [0.536, 8.334, 16.536], [8.732, 1.852, 16.284], [8.42, 2.375, 18.998], [8.558, 6.931, 20.543], [3.888, 4.775, 12.05], [4.107, 4.656, 19.955], [3.05, 1.226, 15.511], [7.804, 6.071, 16.865], [3.687, 2.846, 14.988], [0.115, 5.55, 14.916], [4.398, 5.639, 14.528], [7.308, 7.53, 19.672], [3.787, 4.778, 16.872], [5.042, 4.082, 15.414], [0.974, 7.894, 17.996], [0.512, 4.381, 18.587], [5.557, 5.185, 12.329], [10.265, 6.905, 18.617], [1.923, 5.882, 20.066], [4.992, 9.725, 17.315], [2.11, 1.19, 16.927], [6.736, 0.394, 17.273], [6.953, 1.386, 12.346], [0.31, 1.815, 18.754], [1.792, 6.476, 14.956]]}, "run_times": ["melt and quench of 2 cells with the learned potential PET-MAD, 64 runs (172 atoms): 3,737 to 7,446 s each on 4 vCPUs (AMD EPYC, Intel Xeon).", "r²SCAN relaxation, 128 runs (172 atoms): 113 to 1,363 s each on 16 vCPUs (AMD EPYC, Intel Xeon).", "HSE06 single point, 4 runs (172 atoms): 660 to 1,230 s each on 16 vCPUs (AMD EPYC, Intel Xeon)."]}